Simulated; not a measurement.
{"formula": "K2Zr(AsO4)2", "space_group": "P-3", "property": "effective masses", "method": {"name": "r²SCAN without spin–orbit coupling or phonons, as the bare bands' conductivity masses, averaged over each edge's carriers at 300 K", "program": "The DFT code and BoltzTraP2 26.3.1", "known_error": "We have no test on bands as narrow as its holes', whose masses depend strongly on the functional, and whose real carriers often hop as small polarons, while in our tests the electrons' masses of 12 semiconductors were 8% off HSE06's."}, "notes": ["A carrier's mass is the harmonic mean over directions.", "The distance to the next band is the least at one k-point, among the states within 0.1 eV of the edge.", "Coordinates of k are in the reciprocal axes of the conventional cell.", "The remaining notes are on the crystal's structure and ground state.", "The gap in r²SCAN is typically 20 to 30% too narrow, by our tests."], "caution": "Some of these results are doubtful; see the notes after them.", "values": {"electron_mass_mₑ": 2.1, "electron_masses_by_direction_mₑ": {"in the ab plane": 1.4, "along c": 27}, "electron_density_of_states_mass_mₑ": 6.8, "effective_density_of_conduction_states_at_300_K_per_cm3": 4.4e+20, "conduction_bottom_at": "M", "distance_to_the_next_conduction_band_eV": 0.44, "hole_mass_mₑ": 12, "hole_masses_by_direction_mₑ": {"in the ab plane": 13, "along c": 9.6}, "hole_density_of_states_mass_mₑ": 23, "effective_density_of_valence_states_at_300_K_per_cm3": 2.8e+21, "valence_top_at": "near k = (0.19, −0.08, 0.22)", "distance_to_the_next_valence_band_eV": 0.0}, "structure": {"cell": {"a": 5.281, "c": 9.32}, "sites": [["K", "2d", "1/3", "2/3", 0.3518], ["Zr", "1a", 0, 0, 0], ["As", "2d", "1/3", "2/3", 0.8084], ["O", "2d", "1/3", "2/3", 0.6304], ["O", "6g", 0.0546, 0.3447, 0.8687]], "relaxed_in": "r²SCAN", "starting_structure": "a calculated one, made by putting other elements into a structure from the Materials Project or the Crystallography Open Database and relaxing it with the learned potential PET-OMat"}, "ground_state": {"method": "r²SCAN", "program": "dft", "energy_above_hull_meV_per_atom": 0, "magnetic_order": "none"}, "notes_on_the_results": {"notes": ["HSE06 puts the conduction bottom at Γ, so the electrons' masses may differ from these.", "HSE06 puts the valence top near k = (0.34, 0.31, 0.09), so the holes' masses may differ from these."]}, "run_times": {"this_property": ["r²SCAN single point with band energies, 2 runs (13 atoms, 48 k-points): 7 s (bands at 1 k-point) and 18 s (bands at 52 k-points) on 4 vCPUs (Intel Xeon).", "r²SCAN single point with band energies, 4 runs (13 atoms, 48 k-points): from 7 s (bands at 295 k-points) to 9 s (bands at 320 k-points) on 16 vCPUs (AMD EPYC), summing to 33 s.", "BoltzTraP2, band interpolation and Boltzmann transport (13 atoms, 8 bands, 573 irreducible k-points): 7 s on 4 vCPUs (Intel Xeon).", "Together these used 11 vCPU-minutes."]}}